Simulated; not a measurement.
{"material": "amorphous Zr₅₅Si₃₇La₈ oxynitride with 21% N", "nominal_atomic_percent": {"La": 2.88, "N": 13.43, "O": 50.52, "Si": 13.34, "Zr": 19.83}, "how_its_cells_were_made": "The learned potential PET-MAD-S 1.6 cooled 6 melts of about 98 atoms (starting temperature 3700 to 4100 K) at 82 to 90 K/ps, with its pressure corrected to DFT's, to 45% of their starting temperature, and then to 300 K in a few ps. VASP, in r²SCAN+rVV10 without spin, then relaxed each glass's atoms and volume at 0 K. Springs kept the hot anions from pairing. So fast a quench leaves more disorder than a real glass has, and the composition may really crystallise or unmix.", "cells": 6, "density": {"method": "The volume that VASP's r²SCAN+rVV10 gave after the learned potential's quench.", "known_error": "It was 4% from the measured density (root mean square) in 45 oxide glasses and dense films.", "g_per_cm3": 4.67}, "thermal_conductivity": {"method": "Calculated by the harmonic theory of Allen and Feldman, in r²SCAN+rVV10 without spin, by our plane-wave PAW DFT code. That relaxed each cell's atoms again at its volume, to 0.003 eV/Å, and found its force constants by perturbation theory, at 500 eV and Γ. They were interpolated to 4×4×4 wavevectors, with the long-ranged forces of the Born charges. A mode's diffusivity sums its couplings to the others by the heat flux, and we gave that sum's delta function a Gaussian's standard deviation of 1.2 to 1.3 meV, which is four spacings of the lower half of the modes. The modes have Bose–Einstein statistics, and the structure is frozen at every temperature. Anharmonicity, the long free paths of sound waves, any electrons' heat and a film's interfaces are left out.", "known_error": "It usually reads low, and it failed its check on films. For about 55 bulk oxide glasses at room temperature, it gave a median 0.8 of the measured value, and 0.65 to 1.1 for eight in ten. About a quarter of those were measured as diffusivities, which we multiplied by our own heat capacities. For 19 oxide and nitride films the median was 0.8 too, but that range was 0.5 to 1.6, and it predicted the changes between one laboratory's films no better than assuming none. In–Zn and In–Ga–Zn oxides read 0.45 to 0.75, and no oxide of Hf or Zr could be checked. Other temperatures are nearly unchecked, and the cold values can be much lower still, as Si₃N₄'s was at 100 K.", "numerical_tests": "In tests on three to fourteen oxide cells each, other k-points, a higher cutoff or HSE06 moved the value at 300 K by under 2%. Twice the atoms moved Al₂O₃'s by 2%, and SiO₂'s by −1 ± 8%. VASP's force constants, with our own sum, agreed within 3% in two cells.", "cautions": ["Some of these results are doubtful; see the notes after them."], "at_300_k_w_per_m_k": 0.846, "its_standard_error_over_the_cells": 0.01, "by_cell_at_300_k_w_per_m_k": {"1": 0.854, "2": 0.879, "3": 0.807, "4": 0.802, "5": 0.866, "6": 0.866}, "thermal_diffusivity_at_300_k_mm2_per_s": 0.374, "by_temperature_w_per_m_k": {"100 K": 0.41, "150 K": 0.578, "200 K": 0.698, "250 K": 0.784, "300 K": 0.846, "400 K": 0.926, "500 K": 0.972, "600 K": 1.0}, "notes_on_the_results": {"cautions": ["In cell 1, some interpolated modes away from Γ are imaginary, and are left out."]}}, "minimum_thermal_conductivity": {"method": "Cahill and Pohl's formula, for comparison, with the speeds of sound from Voigt's averages of VASP's r²SCAN+rVV10 elastic constants. For those a learned potential proposed how the ions follow a strain.", "known_error": "For about 75 oxides and nitrides, the value at 300 K was a median 1.0 times the measured one, and 0.7 to 1.6 for eight in ten. Such cells' Young's moduli average about a fifth under the measured ones, so the speeds are probably a tenth low.", "longitudinal_and_transverse_speeds_km_per_s": [6.04, 3.15], "at_300_k_w_per_m_k": 1.1, "at_high_temperature_w_per_m_k": 1.3}, "thermodynamics": {"method": "Our harmonic sums over the same r²SCAN+rVV10 modes of our DFT code, at constant volume.", "known_error": "They weren't checked against measurements. They leave out anharmonicity, expansion, the glass transition and the configurational entropy.", "heat_capacity_j_per_g_k": {"100 K": 0.182, "150 K": 0.286, "200 K": 0.369, "250 K": 0.434, "300 K": 0.484, "400 K": 0.553, "500 K": 0.595, "600 K": 0.622}, "vibrational_entropy_at_300_k_j_per_k_and_mole_of_atoms": 17.0, "zero_point_energy_mev_per_atom": 81.3}, "vibrations": {"method": "Our sums over the same harmonic r²SCAN+rVV10 modes and Allen–Feldman diffusivities of our DFT code, with the cells pooled. A participation ratio is 1 where all atoms share a mode's energy equally.", "known_error": "They weren't checked against measurements. In four cells of various glasses, VASP's wavenumbers agreed within about 5 cm⁻¹ (root mean square). So small a cell describes the lowest band poorly, and overstates a localised mode's participation ratio.", "columns": ["per cent of the modes", "their mean diffusivity in mm²/s", "per cent of the conductivity at 300 K", "their mean participation ratio at Γ", "per cent of the infrared intensity at Γ, by the Born charges of every cell"], "by_wavenumber_per_cm": {"0 to 100": [6.1, 0.719, 16.8, 0.19, 0.9], "100 to 200": [15.8, 0.474, 27.6, 0.32, 4.8], "200 to 300": [16.0, 0.366, 20.1, 0.41, 10.4], "300 to 400": [14.0, 0.301, 13.0, 0.4, 15.5], "400 to 500": [12.9, 0.297, 10.1, 0.36, 17.8], "500 to 600": [10.3, 0.288, 6.6, 0.34, 10.9], "600 to 700": [6.5, 0.25, 3.0, 0.25, 6.0], "700 to 800": [4.4, 0.13, 0.8, 0.14, 5.9], "800 to 900": [4.9, 0.122, 0.7, 0.1, 10.1], "900 to 1000": [5.4, 0.168, 0.8, 0.11, 10.2], "1000 to 1100": [3.1, 0.173, 0.4, 0.07, 6.2], "1100 to 1200": [0.5, 0.092, 0.0, 0.04, 1.2]}}, "dielectric_response": {"method": "Perturbation theory in r²SCAN+rVV10 by our DFT code, on a shifted 2×2×2 mesh, with the ions' part from the harmonic modes at Γ. One soft mode can dominate that part in a cell, so these are medians over every cell.", "known_error": "These weren't themselves checked against measurements. In 356 oxide cells both constants were a median 2% above those of a method in VASP, whose static constant erred by about 25% against measured oxides. That one was 1.6 to 1.8 times too high for five of nine films with much La or Zr, and only 0.4 to 0.6 of the four highest measured constants, those of Nb₂O₅, SrTa₂O₆, LaLuO₃ and a bismuth borate.", "electronic_dielectric_constant": 4.34, "static_dielectric_constant": 18.2, "mean_born_charges_e": {"La": 4.35, "N": -2.76, "O": -2.34, "Si": 3.44, "Zr": 4.88}}, "run_times": ["r²SCAN+rVV10 relaxation, perturbation theory with a field and Allen–Feldman sums in our DFT code, 6 runs (97 to 100 atoms): 430 to 616 s each on 16 vCPUs (AMD EPYC)."]}